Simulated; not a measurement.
{"formula": "AlTi4N3", "space_group": "P6_3/mmc", "property": "a first look at the phonon spectrum and its stability", "method": {"name": "harmonic phonons in a learned potential, starting from the crystal as relaxed in r²SCAN", "program": "the learned potential PET-MAD", "settings": {"potential": "PET-MAD"}, "run_in": "PET-MAD", "by_quantity": ["standard entropy: PET-MAD, harmonic, on a structure that the potential relaxed and DFT didn't, at 298 K", "heat capacity: PET-MAD, harmonic, at constant volume, on a structure that the potential relaxed and DFT didn't, at 298 K", "highest phonon at Γ without LO–TO splitting: PET-MAD, harmonic, on a structure that the potential relaxed and DFT didn't"], "in_general": "The potential, and not DFT, relaxes the crystal. Force constants come from moving each atom in a supercell. A potential has no electric fields or spins, so the LO–TO splitting is missing. In PET-MAD, 14 of 217 non-magnetic crystals known at room temperature have imaginary modes, and nine in ten of the stable ones' entropies lie within 8% of measured ones (CRC Handbook; Robie and Hemingway, 1995). The potential gives the forces, and no DFT is run. Our own scripts relax the crystal, and find the force constants and frequencies at the calculated wavevectors. phonopy interpolates, and the scripts sum over its modes."}, "notes": ["Dispersion: every mode's frequency in cm⁻¹ along three lines from Γ, in the reciprocal axes of the conventional cell, up to the wave that doubles the primitive cell. A point with * is interpolated."], "structure": {"cell": {"a": 2.98, "c": 23.405}, "sites": [["Al", "2c", "1/3", "2/3", 0.25], ["Ti", "4e", 0, 0, 0.1544], ["Ti", "4f", "1/3", "2/3", 0.0539], ["N", "2a", 0, 0, 0], ["N", "4f", "1/3", "2/3", 0.6052]], "relaxed_in": "r²SCAN", "starting_structure": "a measured one from the Crystallography Open Database"}, "values": {"has_no_imaginary_phonon_by_a_learned_potential": true, "lowest_optical_phonon_at_Γ_(negative_if_imaginary)_by_a_learned_potential_in_cm⁻¹": 70, "highest_phonon_at_Γ_without_the_LO_shift_by_a_learned_potential_in_cm⁻¹": 594, "lowest_phonon_among_the_waves_that_double_the_cell_(negative_if_imaginary)_by_a_learned_potential_in_cm⁻¹": 41, "most_imaginary_phonon_(negative_or_0_if_there_is_none)_by_a_learned_potential_in_cm⁻¹": 0, "top_of_the_phonon_spectrum_by_a_learned_potential_in_cm⁻¹": 618, "mean_phonon_frequency_by_a_learned_potential_in_cm⁻¹": 367, "ratio_of_the_lowest_phonon_gap's_upper_edge_to_its_lower_(1_if_there_is_no_gap)_by_a_learned_potential": 1.34, "zero-point_energy_by_a_learned_potential_in_meV_per_atom": 68.3, "vibrational_entropy_at_298_K_by_a_learned_potential_in_J/(K·mol_of_atoms)": 16.6, "harmonic_heat_capacity_at_298_K_by_a_learned_potential_in_J/(K·mol_of_atoms)": 19.0}, "notes_on_the_results": {"notes": ["Harmonic phonons in the learned potential PET-MAD, which learned r²SCAN, from moving each atom in a supercell at least 10 Å across. The potential itself relaxed the crystal, to 11.30 Å³ per atom, and every value here is for that structure, which DFT didn't relax.", "Stability: no mode is imaginary at the wavevectors that were calculated, and the interpolation finds none between them, though it can miss a weak instability to a uniform strain.", "At Γ the optical modes are at 70 (×2), 95 (×2), 105, 138 (×2), 144, 169 (×2), 190 (×2), 208 (×2), 214 (×2), 214, 224 (×2), 224 (×2), 269, 318, 325, 344, 367, 370, 503 (×4), 556, 557, 569, 571, 583, 586, 591 (×2), 592 (×2), 593 (×2) and 594 (×2) cm⁻¹. The whole spectrum's top is 618 cm⁻¹.", "On the zone's boundary, where a wave doubles the cell, the lowest mode at each point is 41 cm⁻¹ at A, 194 cm⁻¹ at M and 194 cm⁻¹ at L. The softest has 75% of its kinetic energy on Ti and 16% on N, and moves the atoms mostly perpendicular to c.", "Branches, with each element's share of their kinetic energy: 30 from 0 to 370 cm⁻¹ (76% Ti, 20% Al); 18 from 497 to 618 cm⁻¹ (93% N). The gap between them is 127 cm⁻¹ wide, and the frequency of its upper edge is 1.34 times that of its lower edge.", "The mean frequency is 367 cm⁻¹. By element it is 253 for Al, 266 for Ti and 540 for N. At 298 K the root-mean-square displacement along one axis, averaged over all directions, is 0.075 Å for Al, 0.056 Å for Ti and 0.059 Å for N.", "The zero-point energy is 68.3 meV per atom, and the vibrational free energy, with it, is 48 meV per atom at 298 K, −30 at 600 K and −188 at 1000 K. At 298 K the entropy is 16.6 and the heat capacity at constant volume 19.0 J/(K·mol of atoms), which is 76% of 3R. These leave out anharmonicity, thermal expansion and any part of the electrons or spins.", "Along (ζ, 0, 0), ζ = 0: 0 (×3), 70 (×2), 95 (×2), 105, 138 (×2), 144, 169 (×2), 190 (×2), 208 (×2), 214 (×2), 214, 224 (×2), 224 (×2), 269, 318, 325, 344, 367, 370, 503 (×4), 556, 557, 569, 571, 583, 586, 591 (×2), 592 (×2), 593 (×2), 594 (×2); ζ = 1/4*: 157, 158, 165, 166, 173, 175, 180, 192, 195, 210, 211, 220, 227, 228, 233, 235, 236, 240, 243, 249, 255, 263, 263, 272, 310, 316, 325, 326, 358, 359, 498 (×2), 516 (×2), 532 (×2), 564, 565, 567, 567, 589, 590, 592, 592, 603, 603, 603, 603; ζ = 1/2: 194, 194, 205, 206, 213, 213, 218, 223, 223, 225, 229, 240, 248, 248, 252, 258, 258, 258, 263, 263, 294, 294, 303, 305, 318, 318, 333, 335, 357, 357, 499 (×2), 525 (×2), 536, 536, 547, 548, 554, 554, 592, 593 (×2), 594, 614, 614, 617, 618.", "Along (ζ, ζ, 0), ζ = 0: as above; ζ = 1/3: 212, 213, 223 (×2), 223 (×2), 230, 236, 238, 243, 246 (×2), 249 (×2), 251 (×2), 276 (×2), 290 (×2), 293, 295, 296, 297, 332 (×2), 334 (×2), 345 (×2), 517 (×2), 519 (×4), 551 (×2), 553 (×2), 601 (×2), 601 (×2), 605, 606, 607, 608; ζ = 1/2: 194, 194, 205, 206, 213, 213, 218, 223, 223, 225, 229, 240, 248, 248, 252, 258, 258, 258, 263, 263, 294, 294, 303, 305, 318, 318, 333, 335, 357, 357, 499 (×2), 525 (×2), 536, 536, 547, 548, 554, 554, 592, 593 (×2), 594, 614, 614, 617, 618.", "Along (0, 0, ζ), ζ = 0: as above; ζ = 1/4*: 21 (×2), 31, 60 (×2), 89, 104 (×2), 132 (×2), 159, 173 (×2), 187 (×2), 204, 210 (×2), 213 (×2), 224 (×2), 224 (×2), 277, 308, 332, 343, 367, 370, 503 (×4), 556, 557, 570, 571, 583, 585, 591 (×2), 592 (×2), 593 (×2), 593 (×2); ζ = 1/2: 41 (×4), 61 (×2), 119 (×4), 181 (×4), 183 (×2), 212 (×4), 224 (×4), 292 (×2), 339 (×2), 369 (×2), 503 (×4), 557 (×2), 570 (×2), 584 (×2), 591 (×4), 593 (×4)."]}, "run_times": {"this_calculation": ["The learned potential PET-MAD, relaxation, and finite-displacement phonons in a supercell (384 atoms, 96 displacements): 1.7 min on 4 vCPUs (Intel Xeon).", "phonopy, phonon spectrum and thermal properties from given force constants (16 atoms): 2 s on 4 vCPUs (AMD EPYC).", "phonopy, phonon dispersion from given force constants (16 atoms): 2 s on 4 vCPUs (AMD EPYC).", "Together these used 7.1 vCPU-minutes."]}}